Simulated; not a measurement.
{"material": "amorphous Si₈₆Al₁₄ oxynitride with 59% N", "family": "silicate glasses and oxynitrides", "design": {"base": "Si", "second": "Al", "second_percent": 14, "third": null, "third_percent": 0, "fourth": null, "fourth_percent": 0, "nitrogen": 59}, "nominal_atomic_percent": {"Al": 5.62, "N": 35.31, "O": 24.54, "Si": 34.53}, "method": "One cell of this glass, which learned potentials quenched from the melt and DFT then relaxed. One cell's values scatter about the glass's. Springs kept the hot anions from pairing. So fast a quench leaves more disorder than a real glass has, and the composition may really crystallise or unmix. VASP then calculated the cells in r²SCAN+rVV10 at one k-point, without spin. A cell counts as relaxed if no force is over 0.15 eV/Å. A learned potential proposes how the ions follow a strain or a field, and directions in which it slides are pinned. That can leave one cell's modulus a fifth too high. The moduli are Voigt's averages, an upper bound. Neighbours are counted within 1.32 times the cation's usual distance to its three nearest anions, and their means are over the cations. The mean bond length averages each kind of bond's median. The formation energy is from the elements' crystals and molecules, whose runs had their own cutoff and k-meshes, with no correction. The electrons' responses are plain r²SCAN's. The spectrum is of independent electrons on a finer mesh, with the empty bands raised by HSE06's shift. Tauc's line is fitted where α is 30,000 to 200,000 per cm, and no gap is given where it ends well below the cells' lowest transitions. The index is at 633 nm, from ε∞ in a finite field, with that spectrum's dispersion.", "check_against_measurements": {"summary": "Against measurements on dense films and bulk glasses of oxides and oxynitrides, this method's mean error, and its root-mean-square error in a change, were: density 1% low and 5% (45 cases); Young's modulus 18% low and 21% (29 cases); index 1% high and 3% (34 cases); dielectric constant κ 3% low and 37% (76 cases); Tauc gap 13% low and 23% (31 cases, and 1 with no value). Over amorphous materials of all sorts, they were 1% high and 2% for 50 bond lengths, and 1% high and 13% for 53 coordination numbers. No formation energy or thermal conductivity was compared.", "properties": {"density": {"bar": "met", "least_change_taken_as_resolved": "12%"}, "Young's modulus": {"bar": "missed, with an error in a change of 21% (23% among films), against a bar of 11% and 64% for predicting no change", "least_change_taken_as_resolved": "26%"}, "refractive index": {"bar": "missed, with an error in a change of 4.1% among films, against a bar of 3.5% and 19% for predicting no change", "least_change_taken_as_resolved": "7%"}, "dielectric constant κ": {"bar": "missed, with an error in a change of 37% (45% among films), against a bar of 15% and 90% for predicting no change", "least_change_taken_as_resolved": "45%"}, "Tauc gap": {"bar": "missed, with an error in a change of 23%, against a bar of 9% and 39% for predicting no change", "least_change_taken_as_resolved": "26%"}, "mean bond length": {"bar": "missed, with an error in a change of 2.7% among films, against a bar of 2% and 22% for predicting no change", "least_change_taken_as_resolved": "4%"}, "mean coordination number": {"bar": "missed, with an error in a change of 13% (15% among films), against a bar of 10% and 69% for predicting no change", "least_change_taken_as_resolved": "17%"}}}, "atoms_in_the_cell": {"Al": 6, "N": 36, "O": 25, "Si": 35}, "density_g_per_cm3": 2.862, "youngs_modulus_gpa": 185.462, "mean_coordination": 4.049, "mean_bond_length_angstrom": 1.727, "formation_energy_ev_per_atom": -1.768, "static_dielectric_constant": 7.258, "refractive_index": 1.841, "tauc_gap_ev": 4.454, "bulk_modulus_gpa": 117.713, "shear_modulus_gpa": 74.94, "electronic_dielectric_constant": 3.31, "hse06_gap_between_levels_at_gamma_ev": 4.272, "failures": [], "structure_from_the_learned_potential": {"cubic_cell_side_angstrom": 10.609, "positions_angstrom": {"Al": [[2.91, 6.438, 4.463], [5.226, 6.734, 2.539], [10.428, 6.263, 4.645], [9.606, 8.334, 0.96], [7.576, 2.469, 10.331], [7.468, 6.641, 7.698]], "N": [[1.12, 1.972, 3.382], [4.521, 8.984, 5.173], [8.662, 6.549, 4.244], [4.227, 9.841, 7.84], [6.066, 1.281, 4.36], [0.686, 7.694, 9.642], [1.306, 6.772, 3.66], [4.65, 10.214, 2.661], [7.006, 2.677, 6.444], [2.573, 4.234, 7.187], [7.707, 5.189, 6.353], [0.043, 5.392, 6.222], [3.327, 0.678, 5.083], [2.959, 6.439, 0.686], [2.184, 1.278, 0.809], [4.754, 3.777, 5.098], [7.205, 9.041, 4.601], [0.37, 2.273, 9.261], [3.831, 2.35, 2.913], [9.77, 2.958, 5.293], [0.719, 8.437, 1.577], [9.404, 9.519, 10.152], [0.498, 0.476, 5.617], [1.663, 10.407, 9.209], [5.294, 7.985, 1.125], [8.879, 3.788, 10.389], [5.247, 4.652, 7.605], [4.676, 5.012, 2.331], [7.123, 4.005, 3.898], [10.316, 8.554, 4.667], [0.371, 5.104, 8.938], [6.711, 0.044, 6.887], [6.998, 5.45, 9.215], [6.288, 7.833, 6.942], [2.192, 3.999, 1.576], [2.043, 9.642, 3.657]], "O": [[9.043, 1.212, 7.338], [6.061, 6.644, 4.299], [3.088, 8.547, 10.1], [3.8, 6.219, 5.89], [9.107, 7.013, 8.029], [0.107, 4.586, 3.46], [8.582, 0.605, 4.856], [10.39, 9.25, 7.534], [9.083, 6.598, 10.554], [9.115, 3.728, 7.832], [2.058, 9.078, 6.342], [9.125, 2.864, 2.572], [7.726, 0.898, 9.423], [2.624, 4.757, 3.928], [6.952, 10.136, 0.871], [8.686, 8.519, 2.403], [6.772, 9.112, 9.132], [4.702, 6.798, 9.251], [0.552, 5.916, 1.252], [4.564, 10.445, 10.449], [7.563, 5.144, 1.556], [4.469, 4.411, 10.302], [3.781, 7.533, 3.287], [6.876, 2.627, 1.3], [6.809, 2.78, 8.728]], "Si": [[5.965, 9.345, 7.729], [4.509, 1.014, 3.736], [0.253, 9.323, 9.125], [1.391, 7.19, 0.58], [5.367, 9.745, 1.133], [7.079, 0.078, 5.153], [8.078, 5.259, 10.608], [5.96, 8.062, 5.308], [6.247, 2.892, 4.974], [1.345, 1.28, 10.044], [4.041, 3.947, 3.542], [1.696, 0.656, 4.394], [9.646, 1.341, 5.851], [3.998, 4.672, 6.445], [7.375, 5.545, 4.633], [4.132, 7.456, 10.608], [6.832, 4.005, 7.53], [0.911, 8.428, 3.259], [3.513, 9.882, 6.238], [10.332, 2.989, 3.658], [1.328, 5.214, 2.539], [10.124, 6.578, 9.168], [7.783, 10.003, 10.064], [10.097, 3.62, 9.236], [9.344, 4.289, 6.333], [0.467, 9.433, 6.08], [1.174, 4.945, 7.415], [5.252, 5.286, 9.161], [8.645, 8.265, 3.99], [3.711, 9.163, 3.62], [7.427, 1.446, 7.654], [7.676, 3.619, 2.299], [2.292, 2.329, 2.047], [3.371, 9.959, 9.38], [3.564, 4.851, 0.996]]}}, "structure_relaxed_by_dft": {"cubic_cell_side_angstrom": 10.593, "positions_angstrom": {"Al": [[2.904, 6.452, 4.451], [5.216, 6.729, 2.53], [10.42, 6.258, 4.636], [9.592, 8.299, 0.944], [7.548, 2.436, 10.328], [7.451, 6.633, 7.683]], "N": [[1.128, 1.985, 3.392], [4.499, 8.956, 5.162], [8.656, 6.537, 4.23], [4.212, 9.814, 7.836], [6.061, 1.277, 4.355], [0.689, 7.677, 9.612], [1.297, 6.782, 3.646], [4.634, 10.207, 2.653], [6.994, 2.678, 6.447], [2.58, 4.221, 7.157], [7.696, 5.193, 6.339], [0.05, 5.401, 6.228], [3.332, 0.661, 5.077], [2.96, 6.421, 0.672], [2.147, 1.267, 0.812], [4.753, 3.779, 5.074], [7.182, 9.022, 4.587], [0.376, 2.265, 9.2], [3.816, 2.35, 2.909], [9.771, 2.97, 5.31], [0.725, 8.437, 1.554], [9.383, 9.491, 10.133], [0.504, 0.487, 5.631], [1.651, 10.387, 9.196], [5.294, 7.976, 1.124], [8.864, 3.754, 10.388], [5.254, 4.646, 7.581], [4.68, 5.003, 2.301], [7.121, 3.996, 3.895], [10.285, 8.566, 4.643], [0.373, 5.084, 8.924], [6.698, 0.036, 6.879], [6.996, 5.425, 9.191], [6.268, 7.815, 6.931], [2.188, 3.993, 1.563], [2.024, 9.648, 3.649]], "O": [[9.023, 1.23, 7.352], [6.057, 6.636, 4.279], [3.078, 8.527, 10.094], [3.805, 6.211, 5.867], [9.083, 7.014, 8.025], [0.113, 4.594, 3.47], [8.577, 0.607, 4.872], [10.355, 9.236, 7.516], [9.071, 6.578, 10.54], [9.068, 3.758, 7.836], [2.042, 9.042, 6.325], [9.128, 2.851, 2.579], [7.695, 0.876, 9.417], [2.627, 4.776, 3.892], [6.942, 10.127, 0.885], [8.674, 8.488, 2.381], [6.746, 9.078, 9.134], [4.705, 6.788, 9.233], [0.567, 5.907, 1.251], [4.553, 10.437, 10.433], [7.559, 5.124, 1.555], [4.463, 4.392, 10.265], [3.77, 7.533, 3.271], [6.871, 2.592, 1.321], [6.793, 2.765, 8.73]], "Si": [[5.953, 9.324, 7.722], [4.506, 1.021, 3.727], [0.236, 9.305, 9.107], [1.398, 7.184, 0.568], [5.355, 9.737, 1.137], [7.069, 0.073, 5.144], [8.072, 5.233, 10.592], [5.938, 8.044, 5.3], [6.245, 2.884, 4.973], [1.331, 1.279, 10.018], [4.047, 3.949, 3.514], [1.696, 0.67, 4.405], [9.637, 1.349, 5.87], [4.009, 4.663, 6.421], [7.371, 5.535, 4.622], [4.138, 7.444, 10.591], [6.846, 3.999, 7.535], [0.895, 8.438, 3.237], [3.498, 9.851, 6.237], [10.329, 2.994, 3.673], [1.341, 5.216, 2.543], [10.112, 6.56, 9.146], [7.765, 9.969, 10.06], [10.075, 3.607, 9.226], [9.321, 4.309, 6.333], [0.452, 9.42, 6.063], [1.185, 4.935, 7.407], [5.248, 5.273, 9.132], [8.623, 8.251, 3.972], [3.691, 9.166, 3.613], [7.401, 1.439, 7.655], [7.676, 3.601, 2.306], [2.28, 2.329, 2.044], [3.354, 9.938, 9.371], [3.56, 4.834, 0.974]]}}, "run_times": ["melt and quench on the learned potential PET-MAD-S 1.6 (with VASP's single points, to correct its pressure), 6 runs (100 to 102 atoms): 3,700 to 8,572 s each on 4 vCPUs (AMD EPYC, Intel Xeon).", "r²SCAN+rVV10 relaxation in VASP, 6 runs (100 to 102 atoms): 276 to 392 s each on 16 vCPUs (AMD EPYC).", "r²SCAN response to a field in VASP, 4 runs (100 to 102 atoms): 957 to 1,283 s each on 16 vCPUs (AMD EPYC).", "r²SCAN+rVV10 force constants in VASP, 4 runs (100 to 102 atoms): 597 to 851 s each on 16 vCPUs (AMD EPYC).", "r²SCAN+rVV10 elastic constants in VASP, 6 runs (100 to 102 atoms): 480 to 1,012 s each on 16 vCPUs (AMD EPYC).", "HSE06 levels in VASP, 4 runs (100 to 102 atoms): 133 to 184 s each on 16 vCPUs (AMD EPYC).", "r²SCAN optical spectrum in VASP, 4 runs (100 to 102 atoms): 388 to 647 s each on 16 vCPUs (AMD EPYC)."]}